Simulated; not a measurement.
{"formula": "RbPO3", "space_group": "Pnma", "property": "band gap under pressure", "method": {"name": "r²SCAN, from cells of slightly less and more volume with the shape and atoms relaxed, at 0 K", "program": "dft", "known_error": "In our tests of r²SCAN on nine mostly stiff crystals without moments, the gap's dE/d ln V was on average 1.0 eV from the measured one and its dE/dP 7 meV per GPa, though a soft crystal's error per GPa can be many times that."}, "notes": ["The remaining notes are on the crystal's structure and ground state.", "A real form can lie above another if it is made at high pressure or temperature. DFT can also misrank two forms, as r²SCAN puts rutile above anatase, and hcp Co above bcc.", "The gap in r²SCAN is typically 20 to 30% too narrow, by our tests."], "caution": "Some of these results are doubtful; see the notes after them.", "structure": {"cell": {"a": 4.524, "b": 6.114, "c": 12.796}, "sites": [["Rb", "4c", 0.2228, 0.25, 0.0948], ["P", "4c", 0.3286, 0.25, 0.8248], ["O", "4c", 0.1718, 0.25, 0.7115], ["O", "8d", 0.229, 0.54, 0.3798]], "relaxed_in": "r²SCAN", "starting_structure": "a calculated one from the Materials Project"}, "values": {"gap_slope_with_pressure_meV_per_GPa": 157, "gap_slope_with_log_volume_eV": -3.56, "least_direct_gap_slope_with_log_volume_eV": -3.56, "hydrostatic_bulk_modulus_GPa": 22.7}, "ground_state": {"method": "r²SCAN", "program": "dft", "energy_above_hull_meV_per_atom": 12, "band_gap_eV": 5.61, "magnetic_order": "none"}, "notes_on_the_results": {"notes": ["With 2% less and more volume (steps of 0.02 in ln V), and the shape and atoms relaxed, the pressure changes by +0.47 and −0.44 GPa, which is a bulk modulus of 22.7 GPa. Each 1% of volume changes a by 0.08%, b by 0.32% and c by 0.60%.", "The r²SCAN gap changes by +72 meV when squeezed and by −71 meV when stretched, so dE/d ln V is −3.56 eV and dE/dP is 157.0 meV per GPa.", "The gap stays direct, so the least direct gap has nearly the same slope.", "Its elastic constants didn't settle whether the structure is mechanically stable, and these results are for it with its symmetry kept.", "The remaining notes are on the crystal's structure and ground state.", "The crystal lies 12 meV per atom above another structure of this formula, a measured one (COD 2310557) in space group P2_1/c."]}, "run_times": {"this_property": ["r²SCAN relaxation in a fixed cell, 6 runs (20 atoms, 96 k-points): from 7 s (2 steps) to 25 s (6 steps) on 16 vCPUs, summing to 95 s.", "r²SCAN single point with band energies, 3 runs (20 atoms, 24 k-points, bands at 40 k-points): 7 to 9 s each on 16 vCPUs, summing to 25 s.", "Together these used 32 vCPU-minutes."]}}